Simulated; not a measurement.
{"subject": "A step of wet etching: the Si–Ge bond of Si(SiH₃)₂(OH)–GeH₃, attacked in water by HF₂⁻, with 3 further water molecules", "context": "The cluster is a free molecule that stands for one site of SiGe, with no lattice to hold it. The etchant is met in buffered and dilute HF. Clusters and etchants are crossed systematically, so this needn't be a workable etch, and one step's rate isn't a film's etch rate.", "cluster_smiles": "O[Si:1]([SiH3])([SiH3])[GeH3:2]", "etchant_smiles": "[F-:3].F", "numbered_atoms": "1 is the centre, 2 leaves it, and 3 or an atom like it attacks. Protons on N, O, S and halogens are free to move, so the names are of the starting forms.", "total_charge": -1, "method": {"search": "A learned potential (OrbMol-v2), with a correction for the solvent that we fitted to DFT, searched at random for the complexes, intermediates and saddles, with protons passing directly or by way of the other molecules. It kept only paths on which the named etchant breaks the named bond, though a water may bind the centre too, and which leave the cluster's other bonds whole. So an attack by another of the molecules, on another bond or on a capping group may be faster. Most of that search ran on a quicker network that we taught to copy the potential, which then refined the lowest. All structures are closed shells, so no path by way of radicals, or of the solid's own electrons and holes, was searched.", "structures_and_vibrations": "B3LYP-D4 in PySCF, in a C-PCM continuum of water with SMD's radii (but at least 2 Å for metals), then converged the lowest candidates, followed each saddle downhill to both its ends by relaxations in short steps, and gave the vibrations, by differences of its forces. Its basis is def2-SVP on H to F, and def2-TZVP on heavier atoms without the main groups' f functions, with diffuse functions on N, chalcogens and halogens. Every structure, vibration and energy here is from DFT or beyond. ", "energies": "Final energies are single points by PySCF, in the def2-TZVPD basis with density fitting, in SMD's continuum of water at 25 °C, with SMD18's radii for Br and I and at least 2 Å for each metal. Elements past Kr have def2's scalar-relativistic core potentials, and there is no other relativity, no spin–orbit coupling and no counterpoise correction. The second continuum is C-PCM, with 1.2 times the van der Waals radii (1.32 Å for H, and at least 2.4 Å for metals) and no surface tensions. The values in a vacuum are on the same structures. There most ions with two or more negative charges don't bind their last electrons, which only the basis holds in. CCSD(T) is a composite estimate of its basis limit in a vacuum, with ωB97M-V's solvation energy added: Hartree–Fock in quadruple zeta, MP2's correlation extrapolated from triple and quadruple zeta (both by PySCF), and Psi4's DLPNO-CCSD(T) less its local MP2 in triple zeta, with its normal cut-offs, but for a tight one on pairs and looser ones on triples. The bases are jun-cc-pV(n+d)Z for H, B to F and Al to Cl, cc-pwCVnZ for the d block, and aug-cc-pwCVnZ less its highest diffuse shell for the heavier p block, with core potentials from Cu on. The d block's outer cores and the heavier p block's d shells are correlated, and other cores are frozen. On 14 small reactions of ours, the local approximation was 0.014 eV (0.6% of their mean size) from canonical CCSD(T) on average, and at most 0.04 eV (3%), and bound every complex a little too weakly.", "charges_and_bond_orders": "Charges, Wiberg's bond orders (both in intrinsic atomic orbitals) and frontier levels are ωB97M-V's in SMD. Atoms are numbered by their lines in that point's own structure, and angles are in degrees.", "free_energies": "A free energy adds to each method's energy the zero-point and thermal terms of a rigid rotor and harmonic oscillator, with Grimme's free-rotor entropy for soft modes, at 1 mol/L. Each state is the lowest arrangement that was found for it, with no symmetry number or entropy of conformers, so values are for one bond. Changes of conformer and of hydrogen bonds, the moves of protons away from an intermediate's centre or within the reactants' and products' complexes, and a metal's uptake of water are all taken to be fast.", "barriers_and_rates": "The barrier is the largest rise in free energy along the path, from the separate reactants, their complex, or any intermediate that is reached before that rise's top. B3LYP-D4, with estimated thermal terms, judges which minima off the path are so reached. But where such a minimum seemed deep enough to raise the barrier, and its way in lay within about 30 kJ/mol of that top, ωB97M-V at 25 °C settles it for all methods. Every method's barrier is along the path that is lowest by ωB97M-V, which needn't be its own lowest. Rates are Eyring's, with no tunnelling or recrossing. The continuum is that of pure water at 25 °C at every temperature, which is a rough stand-in for a hot or concentrated bath, and its own entropy is counted in the energy. Bringing molecules together costs a gas's entropy here, so a barrier from the separate reactants probably grows too fast with temperature, by roughly 15 kJ/mol in 100 K, and these rates give no reliable activation energy."}, "known_errors": "These calculations missed their check against measurements, in every method. On 31 measured rates of molecules in water, ωB97M-V's barriers are 13 kJ/mol (17%) off on average, which is over a hundredfold in rate. It orders 49 of 53 clearly different pairs of molecules' rates rightly, but its differences are about as far off as the measured ones are large. Against 19 etch rates of Si, Ge and their compounds, each taken as one site's barrier, it's 27 kJ/mol (30%) off, and orders only 16 of 21 clear pairs rightly, so it doesn't predict selectivities. Its 22 activation energies are 30 kJ/mol (51%) too low on average. No molecule tested an oxidation, fluoride's attack on Si, or any bond of Si or Ge but Si–O, and nothing tested HfO₂, ZrO₂, a low-k film or any III–V compound but AlN. For bonds of Ge, ωB97M-V rightly makes SiGe slower than Si in TMAH, but with a barrier 40 kJ/mol (46%) too high. That of Ge in H₂O₂ is 57 (83%) too high, which wrongly makes it slower than Si there, though it really etches far faster. In our own tests, three new searches in place of the one, with an earlier and less thorough way of following them up, moved 102 barriers by 4 kJ/mol (6%) on average, 13 of them by over 10, and by at most 26. Converging and vibrating the structures again in a triple-zeta basis on every atom moved 21 smaller cases' barriers by 1.2 kJ/mol (1.4%) on average, and by at most 4. The forces leave out the grid's response. Adding it, on a finer grid, moved 34 structures' free energies by 0.3 kJ/mol on average (0.4% of a typical barrier), and by at most 3.", "separate_reactants": {"about": "The zero of every level is the cluster alone at 1 mol/L, and the etchant together with its waters at 1 mol/L, each in the continuum. The etchant's waters are arranged as in a further search, for forms with fewer hydrogen bonds, whose softer vibrations lower the free energy. ", "cluster": {"centre": "Si2", "centre's_charge": 0.56, "centre's_neighbours": [{"atoms": "Si2–Ge5", "group": "GeH₃, which leaves", "length_ang": 2.4, "bond_order": 0.94, "charge": 0.2}, {"atoms": "Si2–O1", "group": "OH", "length_ang": 1.681, "bond_order": 0.74, "charge": -0.9, "hydrogen_bonds_accepted": 0, "angle_from_the_leaving_atom": 111}, {"atoms": "Si2–Si3", "group": "SiH₃", "length_ang": 2.354, "bond_order": 0.95, "charge": 0.36, "angle_from_the_leaving_atom": 109}, {"atoms": "Si2–Si4", "group": "SiH₃", "length_ang": 2.345, "bond_order": 0.97, "charge": 0.39, "angle_from_the_leaving_atom": 110}], "highest_filled_eV": -9.168, "lowest_empty_eV": 0.744}, "etchant_with_its_waters": {"molecules": "HF₂⁻ + 3 H₂O", "highest_filled_eV": -11.33, "imaginary_modes_counted_as_real_per_cm": ["52i"]}}, "mechanism": "associative: the centre takes a new group, and the bond breaks afterwards", "lowest_path_found": [{"point": "the reactants' complex", "molecules": "GeSi₃H₁₀O + HF₂⁻ + 3 H₂O", "free_energy_at_25_C_kJ_per_mol": {"ωB97M-V": 30.6, "PBE0-D3(BJ)": 25.6, "r²SCAN-D4": 20.4, "LC-ωPBE-D3(BJ)": 34.0, "ωB97M-V in C-PCM": 29.5}, "energy_without_thermal_terms_by_ωB97M-V_kJ_per_mol": -44.9, "centre": "Si2", "centre's_charge": 0.55, "centre's_neighbours": [{"atoms": "Si2–Ge5", "group": "GeH₃, which leaves", "length_ang": 2.401, "bond_order": 0.94, "charge": 0.18}, {"atoms": "Si2–O1", "group": "OH", "length_ang": 1.67, "bond_order": 0.75, "charge": -0.9, "hydrogen_bonds_accepted": 1, "angle_from_the_leaving_atom": 111}, {"atoms": "Si2–Si3", "group": "SiH₃", "length_ang": 2.347, "bond_order": 0.97, "charge": 0.38, "angle_from_the_leaving_atom": 109}, {"atoms": "Si2–Si4", "group": "SiH₃", "length_ang": 2.354, "bond_order": 0.95, "charge": 0.36, "angle_from_the_leaving_atom": 108}]}, {"point": "saddle 1", "what": "Between the two ends of its descents, Si2–F6 forms, H21 moves from O10 to F7 and H27 moves from F6 to O10.", "unstable_mode_per_cm": "103i", "that_mode_mostly_changes": ["Si2–F6"], "free_energy_at_25_C_kJ_per_mol": {"ωB97M-V": 59.1, "PBE0-D3(BJ)": 61.4, "r²SCAN-D4": 49.3, "LC-ωPBE-D3(BJ)": 68.9, "ωB97M-V in C-PCM": 51.6}, "energy_without_thermal_terms_by_ωB97M-V_kJ_per_mol": -16.7, "centre": "Si2", "centre's_charge": 0.69, "centre's_neighbours": [{"atoms": "Si2–Ge5", "group": "GeH₃, which leaves", "length_ang": 2.454, "bond_order": 0.84, "charge": 0.07}, {"atoms": "Si2–O1", "group": "OH", "length_ang": 1.689, "bond_order": 0.71, "charge": -0.88, "hydrogen_bonds_accepted": 1, "angle_from_the_leaving_atom": 95}, {"atoms": "Si2–Si3", "group": "SiH₃", "length_ang": 2.351, "bond_order": 0.94, "charge": 0.35, "angle_from_the_leaving_atom": 100}, {"atoms": "Si2–Si4", "group": "SiH₃", "length_ang": 2.345, "bond_order": 0.94, "charge": 0.37, "angle_from_the_leaving_atom": 101}, {"atoms": "Si2–F6", "group": "F", "length_ang": 2.118, "bond_order": 0.2, "charge": -0.68, "hydrogen_bonds_accepted": 1, "angle_from_the_leaving_atom": 179}], "other_changing_bonds": [{"atoms": "F6–H27", "length_ang": 1.515, "bond_order": 0.16}, {"atoms": "F7–H21", "length_ang": 1.11, "bond_order": 0.44}, {"atoms": "O10–H21", "length_ang": 1.245, "bond_order": 0.39}]}, {"point": "intermediate 1", "what": "an adduct", "molecules": "GeSi₃H₁₀OF⁻ + HF + 3 H₂O", "free_energy_at_25_C_kJ_per_mol": {"ωB97M-V": 46.0, "PBE0-D3(BJ)": 51.9, "r²SCAN-D4": 45.5, "LC-ωPBE-D3(BJ)": 53.7, "ωB97M-V in C-PCM": 38.8}, "energy_without_thermal_terms_by_ωB97M-V_kJ_per_mol": -27.7, "centre": "Si2", "centre's_charge": 0.63, "centre's_neighbours": [{"atoms": "Si2–Ge5", "group": "GeH₃, which leaves", "length_ang": 2.402, "bond_order": 0.94, "charge": 0.19}, {"atoms": "Si2–O1", "group": "OH", "length_ang": 1.897, "bond_order": 0.43, "charge": -0.82, "hydrogen_bonds_accepted": 2, "angle_from_the_leaving_atom": 92}, {"atoms": "Si2–Si3", "group": "SiH₃", "length_ang": 2.349, "bond_order": 0.95, "charge": 0.36, "angle_from_the_leaving_atom": 118}, {"atoms": "Si2–Si4", "group": "SiH₃", "length_ang": 2.351, "bond_order": 0.95, "charge": 0.36, "angle_from_the_leaving_atom": 119}, {"atoms": "Si2–F6", "group": "F", "length_ang": 1.824, "bond_order": 0.37, "charge": -0.69, "hydrogen_bonds_accepted": 0, "angle_from_the_leaving_atom": 91}], "imaginary_modes_counted_as_real_per_cm": ["10i"]}, {"point": "held point 1", "what": "No clearly lower saddle was found for this part, in which Si2–Ge5 breaks. So B3LYP-D4 held that bond at a series of lengths, and relaxed each structure from its neighbour, starting from an arrangement that the learned potential had searched for. This is that scan's highest point.", "scan's_lengths_ang": [2.43, 2.54, 2.69, 2.85, 3.01], "scan's_B3LYP-D4_energies_above_a_minimum_with_the_bond_whole_kJ_per_mol": [16.0, 9.3, 6.2, 4.4, 3.5], "free_energy_at_25_C_kJ_per_mol": {"ωB97M-V": 51.7, "PBE0-D3(BJ)": 54.1, "r²SCAN-D4": 45.0, "LC-ωPBE-D3(BJ)": 63.9, "ωB97M-V in C-PCM": 47.6}, "energy_without_thermal_terms_by_ωB97M-V_kJ_per_mol": -23.9, "note": "By ωB97M-V, with the thermal terms, it lies under a neighbouring minimum, and so is no barrier from that side.", "centre": "Si2", "centre's_charge": 0.84, "centre's_neighbours": [{"atoms": "Si2–Ge5", "group": "GeH₃, which leaves", "length_ang": 2.432, "bond_order": 0.75, "charge": -0.03}, {"atoms": "Si2–O1", "group": "OH", "length_ang": 1.709, "bond_order": 0.67, "charge": -0.88, "hydrogen_bonds_accepted": 1, "angle_from_the_leaving_atom": 94}, {"atoms": "Si2–Si3", "group": "SiH₃", "length_ang": 2.364, "bond_order": 0.91, "charge": 0.31, "angle_from_the_leaving_atom": 91}, {"atoms": "Si2–Si4", "group": "SiH₃", "length_ang": 2.369, "bond_order": 0.9, "charge": 0.29, "angle_from_the_leaving_atom": 89}, {"atoms": "Si2–F6", "group": "F", "length_ang": 1.785, "bond_order": 0.38, "charge": -0.69, "hydrogen_bonds_accepted": 0, "angle_from_the_leaving_atom": 179}], "other_imaginary_modes_counted_as_real_per_cm": ["10i"]}, {"point": "intermediate 2", "what": "an intermediate with the bond broken and a new group on the centre", "molecules": "Si₃H₇OF + GeH₃⁻ + HF + 3 H₂O", "free_energy_at_25_C_kJ_per_mol": {"ωB97M-V": 52.1, "PBE0-D3(BJ)": 54.8, "r²SCAN-D4": 49.5, "LC-ωPBE-D3(BJ)": 77.2, "ωB97M-V in C-PCM": 45.2}, "energy_without_thermal_terms_by_ωB97M-V_kJ_per_mol": -27.5, "centre": "Si2", "centre's_charge": 1.05, "centre's_neighbours": [{"atoms": "Si2–Ge5", "group": "GeH₃, which leaves", "length_ang": 3.298, "bond_order": 0.17, "charge": -0.28}, {"atoms": "Si2–O1", "group": "OH", "length_ang": 1.661, "bond_order": 0.76, "charge": -0.88, "hydrogen_bonds_accepted": 1, "angle_from_the_leaving_atom": 84}, {"atoms": "Si2–Si3", "group": "SiH₃", "length_ang": 2.344, "bond_order": 0.94, "charge": 0.32, "angle_from_the_leaving_atom": 74}, {"atoms": "Si2–Si4", "group": "SiH₃", "length_ang": 2.34, "bond_order": 0.95, "charge": 0.34, "angle_from_the_leaving_atom": 74}, {"atoms": "Si2–F6", "group": "F", "length_ang": 1.672, "bond_order": 0.54, "charge": -0.62, "hydrogen_bonds_accepted": 0, "angle_from_the_leaving_atom": 174}]}, {"point": "saddle 2", "what": "Between the two ends of its descents, H21 moves from F7 to Ge5.", "unstable_mode_per_cm": "817i", "that_mode_mostly_changes": ["F7–H21", "Ge5–H21"], "free_energy_at_25_C_kJ_per_mol": {"ωB97M-V": 44.2, "PBE0-D3(BJ)": 51.1, "r²SCAN-D4": 37.5, "LC-ωPBE-D3(BJ)": 64.2, "ωB97M-V in C-PCM": 37.7}, "energy_without_thermal_terms_by_ωB97M-V_kJ_per_mol": -19.5, "note": "By ωB97M-V, with the thermal terms, it lies under a neighbouring minimum, and so is no barrier from that side.", "centre": "Si2", "centre's_charge": 1.1, "centre's_neighbours": [{"atoms": "Si2–Ge5", "group": "GeH₃, which leaves", "length_ang": 4.159, "bond_order": 0, "charge": -0.1}, {"atoms": "Si2–O1", "group": "OH", "length_ang": 1.643, "bond_order": 0.8, "charge": -0.9, "hydrogen_bonds_accepted": 1, "angle_from_the_leaving_atom": 79}, {"atoms": "Si2–Si3", "group": "SiH₃", "length_ang": 2.357, "bond_order": 0.94, "charge": 0.34, "angle_from_the_leaving_atom": 74}, {"atoms": "Si2–Si4", "group": "SiH₃", "length_ang": 2.362, "bond_order": 0.93, "charge": 0.32, "angle_from_the_leaving_atom": 72}, {"atoms": "Si2–F6", "group": "F", "length_ang": 1.65, "bond_order": 0.58, "charge": -0.6, "hydrogen_bonds_accepted": 0, "angle_from_the_leaving_atom": 175}], "other_changing_bonds": [{"atoms": "Ge5–H21", "length_ang": 1.861, "bond_order": 0.55}, {"atoms": "F7–H21", "length_ang": 1.159, "bond_order": 0.38}]}, {"point": "the products' complex", "molecules": "Si₃H₇OF₂⁻ + GeH₄ + 3 H₂O", "free_energy_at_25_C_kJ_per_mol": {"ωB97M-V": -69.0, "PBE0-D3(BJ)": -38.5, "r²SCAN-D4": -58.6, "LC-ωPBE-D3(BJ)": -49.4, "ωB97M-V in C-PCM": -68.2}, "energy_without_thermal_terms_by_ωB97M-V_kJ_per_mol": -136.4, "centre": "Si2", "centre's_charge": 1.19, "centre's_neighbours": [{"atoms": "Si2–Ge5", "group": "GeH₄, which leaves", "length_ang": 4.474, "bond_order": 0, "charge": 0.39}, {"atoms": "Si2–O1", "group": "OH", "length_ang": 1.682, "bond_order": 0.7, "charge": -0.88, "hydrogen_bonds_accepted": 1}, {"atoms": "Si2–Si3", "group": "SiH₃", "length_ang": 2.358, "bond_order": 0.9, "charge": 0.3}, {"atoms": "Si2–Si4", "group": "SiH₃", "length_ang": 2.36, "bond_order": 0.9, "charge": 0.28}, {"atoms": "Si2–F6", "group": "F", "length_ang": 1.825, "bond_order": 0.39, "charge": -0.64, "hydrogen_bonds_accepted": 1}, {"atoms": "Si2–F7", "group": "F", "length_ang": 1.746, "bond_order": 0.45, "charge": -0.67, "hydrogen_bonds_accepted": 0}]}], "barrier": {"at_25_C_kJ_per_mol": {"ωB97M-V": 59.1, "PBE0-D3(BJ)": 61.4, "r²SCAN-D4": 49.5, "LC-ωPBE-D3(BJ)": 77.2, "ωB97M-V in C-PCM": 51.6}, "range_over_the_methods_kJ_per_mol": 27.7, "that_range_as_percent_of_ωB97M-V's_barrier": 47, "by_ωB97M-V_it_runs": "from the separate reactants to saddle 1", "its_parts_by_ωB97M-V_kJ_per_mol": {"energy_in_a_vacuum": -97.8, "the_continuum": 81.1, "zero_point_energy": 9.5, "thermal_enthalpy": -7.5, "minus_T_times_entropy": 73.8}, "the_same_rise_by_the_structures'_B3LYP-D4_kJ_per_mol": 68.7}, "rates": [{"celsius": 25, "barrier_by_ωB97M-V_kJ_per_mol": 59.1, "log10_of_the_rate_per_second_with_1_mol_per_L_of_etchant": {"ωB97M-V": 2.4, "PBE0-D3(BJ)": 2.0, "r²SCAN-D4": 4.1, "LC-ωPBE-D3(BJ)": -0.7, "ωB97M-V in C-PCM": 3.8}, "log10_of_the_dilute_rate_constant_from_the_separate_reactants_by_ωB97M-V_L_per_mol_s": 2.4}, {"celsius": 80, "barrier_by_ωB97M-V_kJ_per_mol": 71.9, "log10_of_the_rate_per_second_with_1_mol_per_L_of_etchant": {"ωB97M-V": 2.2, "PBE0-D3(BJ)": 1.9, "r²SCAN-D4": 3.7, "LC-ωPBE-D3(BJ)": -0.4, "ωB97M-V in C-PCM": 3.3}}], "net_reaction": {"about": "That bond's reaction with the neutral reagent, between separate molecules in the continuum with no explicit water, each at 1 mol/L but for water, which is pure. Against eight measured equilibria, ωB97M-V's net reactions are 28 kJ/mol (109%) too favourable for the four in which HF replaces a borate's OH, and 6 (47%) off on average for the rest. Against the NBS tables (Wagman et al., J. Phys. Chem. Ref. Data 11, Suppl. 2, 1982), ωB97M-V in SMD hydrates a lone HF 14 kJ/mol (43%) too weakly, and a water 4 kJ/mol (16%) too strongly, which by itself makes the side with HF too high.", "smiles": "F + O[Si]([SiH3])([SiH3])[GeH3] >> O[Si](F)([SiH3])[SiH3] + [GeH4]", "free_energy_at_25_C_kJ_per_mol": {"ωB97M-V": -116.8, "PBE0-D3(BJ)": -96.6, "r²SCAN-D4": -113.0, "LC-ωPBE-D3(BJ)": -105.7, "CCSD(T)": -110.6, "ωB97M-V in C-PCM": -118.3}, "energy_without_thermal_terms_by_ωB97M-V_kJ_per_mol": -108.2}, "other_saddles_or_held_points": {"about": "These are the structures' own B3LYP-D4 energies, with no thermal terms, above the reactants' complex. None is on the paths above.", "list": [{"between": ["the products' complex", "an intermediate with the bond broken and a new group on the centre"], "is_a_saddle": true, "energy_kJ_per_mol": 62.3, "changing_bonds_ang": ["Ge–H 1.94", "O–H 1.17"]}, {"between": ["intermediate 2", "an intermediate with the bond broken and a new group on the centre"], "is_a_saddle": true, "energy_kJ_per_mol": 63.8, "changing_bonds_ang": ["O–H 1.22", "O–H 1.20"]}]}, "starts_in_the_search": 9380, "series": ["Si(OH)–GeH₃, with SiH₃ or GeH₃ on the centre, in which what changes is the number of GeH₃ groups on the centre", "Si(SiH₃)₂(OH)–GeH₃ with each etchant"], "structures_ang": {"the separate cluster": ["O -1.982 -0.165 -0.846", "Si -0.429 -0.033 -0.214", "Si 0.600 -2.144 -0.056", "Si 0.759 1.325 -1.713", "Ge -0.472 0.991 1.957", "H -2.630 -0.680 -0.341", "H -0.190 -3.050 0.821", "H 0.728 -2.783 -1.394", "H 1.961 -1.992 0.527", "H 0.803 0.715 -3.069", "H 0.138 2.673 -1.819", "H 2.151 1.479 -1.215", "H 0.954 1.070 2.539", "H -1.346 0.171 2.931", "H -1.046 2.422 1.889"], "the reactants' complex": ["O -0.550 0.646 0.709", "Si 0.650 -0.224 1.480", "Si -0.419 -1.738 2.919", "Si 2.071 1.192 2.711", "Ge 1.979 -1.436 -0.111", "F -2.369 2.574 -2.485", "F -2.576 0.349 -3.045", "O 0.048 -0.178 -3.205", "O 0.137 1.989 -1.464", "O -2.607 -0.819 -0.574", "H -0.279 1.200 -0.084", "H -1.259 -2.700 2.157", "H 0.610 -2.502 3.675", "H -1.289 -1.027 3.895", "H 1.319 1.949 3.749", "H 3.120 0.383 3.388", "H 2.742 2.175 1.818", "H 2.973 -2.372 0.611", "H 1.088 -2.302 -1.031", "H 2.792 -0.480 -1.010", "H -2.490 1.546 -2.757", "H -0.936 -0.085 -3.201", "H 0.224 -1.002 -2.725", "H 0.265 1.226 -2.078", "H -0.709 2.377 -1.771", "H -2.624 -0.422 -1.471", "H -1.910 -0.317 -0.102"], "saddle 1": ["O 0.628 -0.197 -1.003", "Si -0.912 -0.463 -0.363", "Si -1.144 -1.565 1.701", "Si -2.588 1.081 -0.918", "Ge -1.447 -2.314 -1.883", "F -0.430 1.104 0.978", "F 2.982 2.858 0.966", "O 1.600 2.341 -1.306", "O 2.699 -1.111 0.550", "O 1.886 1.043 1.989", "H 0.952 0.740 -1.004", "H 0.152 -1.605 2.434", "H -1.598 -2.980 1.559", "H -2.136 -0.887 2.582", "H -1.971 2.328 -1.452", "H -3.531 0.586 -1.964", "H -3.416 1.457 0.261", "H -1.464 -1.951 -3.400", "H -0.487 -3.540 -1.798", "H -2.859 -2.922 -1.619", "H 2.485 2.005 1.473", "H 0.849 2.954 -1.344", "H 2.115 2.621 -0.514", "H 1.965 -0.915 -0.083", "H 2.467 -1.965 0.946", "H 2.264 0.218 1.583", "H 0.939 1.080 1.626"], "intermediate 1": ["O -0.350 0.702 0.029", "Si -0.069 -0.594 1.385", "Si -2.384 -0.764 1.749", "Si 1.310 0.819 2.662", "Ge 0.939 -2.113 -0.180", "F 0.116 -1.819 2.723", "F -1.550 2.671 0.650", "O 0.705 0.627 -3.667", "O -1.495 -0.222 -2.258", "O 1.859 1.596 -1.368", "H -1.146 0.100 -1.385", "H -3.238 -0.026 0.777", "H -2.747 -0.270 3.110", "H -2.805 -2.194 1.699", "H 2.587 0.138 3.024", "H 1.674 2.100 1.990", "H 0.651 1.180 3.951", "H -0.133 -2.825 -1.048", "H 1.894 -1.424 -1.186", "H 1.753 -3.240 0.503", "H -1.024 1.808 0.375", "H 1.526 1.274 -2.242", "H 0.428 1.318 -4.287", "H -1.458 -1.189 -2.190", "H -0.132 0.306 -3.245", "H 0.479 1.022 -0.406", "H 2.610 1.018 -1.162"], "held point 1": ["O 0.262 1.124 -1.000", "Si 1.339 0.474 0.158", "Si 3.530 -0.180 -0.441", "Si 0.756 0.335 2.450", "Ge 0.550 -1.807 -0.143", "F 1.895 2.151 0.409", "F -3.622 -0.611 -1.436", "O -1.749 2.442 0.233", "O -1.234 -0.369 -2.776", "O -2.996 0.155 0.752", "H -0.869 -1.256 -2.918", "H 3.876 -1.515 0.133", "H 3.622 -0.342 -1.925", "H 4.637 0.746 -0.057", "H 1.753 -0.507 3.178", "H -0.564 -0.331 2.666", "H 0.691 1.636 3.181", "H 0.852 -2.551 -1.491", "H -0.987 -2.050 0.031", "H 1.157 -2.789 0.916", "H -2.320 -0.452 1.098", "H -2.529 1.035 0.634", "H -1.387 2.912 0.999", "H -2.103 -0.521 -2.348", "H -0.962 2.060 -0.239", "H -0.241 0.503 -1.576", "H -3.359 -0.289 -0.489"], "intermediate 2": ["O -0.459 1.015 1.106", "Si -0.531 1.848 -0.328", "Si 1.472 1.922 -1.543", "Si -2.519 1.414 -1.485", "Ge -0.163 -1.143 -1.666", "F -0.717 3.423 0.199", "F -0.220 -2.674 2.841", "O 1.917 0.570 2.171", "O 2.051 -2.030 1.388", "O -1.713 -1.319 1.531", "H 0.446 0.889 1.523", "H 2.460 0.905 -1.099", "H 2.137 3.254 -1.389", "H 1.193 1.745 -2.992", "H -2.239 1.319 -2.941", "H -3.199 0.176 -1.029", "H -3.493 2.534 -1.299", "H 1.135 -1.951 -1.175", "H -1.210 -2.181 -1.022", "H -0.192 -1.810 -3.119", "H -0.872 -2.091 2.289", "H 2.065 -0.365 1.869", "H 2.625 1.089 1.758", "H 1.727 -2.037 0.465", "H 1.293 -2.362 1.914", "H -1.714 -1.712 0.634", "H -1.282 -0.429 1.398"], "saddle 2": ["O -0.975 -1.247 -0.670", "Si -0.566 -0.344 -1.981", "Si 1.615 -0.935 -2.651", "Si -1.078 1.944 -1.697", "Ge 1.973 1.222 0.917", "F -1.540 -0.841 -3.216", "F 0.074 1.764 3.200", "O 0.636 -2.154 1.406", "O -2.802 -0.429 1.025", "O -1.078 -0.690 3.089", "H -1.728 -0.946 -0.071", "H 2.377 0.272 -3.059", "H 2.339 -1.630 -1.558", "H 1.539 -1.853 -3.822", "H 0.002 2.785 -2.273", "H -1.247 2.284 -0.262", "H -2.347 2.268 -2.408", "H 3.084 2.233 0.439", "H 1.289 0.923 -0.478", "H 2.844 -0.092 1.037", "H 0.820 1.606 2.327", "H 1.488 -1.692 1.351", "H 0.154 -1.876 0.594", "H -2.251 -0.514 1.851", "H -3.540 -1.046 1.140", "H -0.414 -1.214 2.584", "H -0.670 0.201 3.184"], "the products' complex": ["O 0.633 -0.991 -0.208", "Si -0.849 -0.744 -0.966", "Si -1.131 -1.560 -3.160", "Si -2.543 0.506 0.100", "Ge 0.565 0.786 2.993", "F -0.234 0.781 -1.759", "F -1.478 -2.199 -0.233", "O 2.811 0.723 -0.427", "O 1.017 2.830 -0.581", "O 1.326 -2.834 1.662", "H -0.174 -0.550 3.174", "H -1.581 -2.980 -3.258", "H -2.140 -0.750 -3.905", "H 0.136 -1.460 -3.945", "H -2.779 0.076 1.509", "H -3.838 0.289 -0.614", "H -2.326 1.981 0.123", "H 0.571 1.548 4.333", "H 2.013 0.526 2.550", "H -0.160 1.633 1.936", "H 1.048 -2.170 0.981", "H 1.361 -0.348 -0.372", "H 3.254 0.665 -1.287", "H 0.650 2.938 0.310", "H 0.445 2.147 -1.002", "H 1.097 -2.415 2.505", "H 2.309 1.572 -0.459"]}, "run_times": ["search by a learned potential (OrbMol-v2) plus a model of solvation (27 atoms): 903 s on 32 vCPUs (AMD EPYC).", "convergence of saddles, with the descents to their ends, by B3LYP-D4 in C-PCM water, in PySCF, 4 runs (27 atoms): 772 to 1,270 s each on 8 vCPUs (AMD EPYC).", "relaxation of the lowest candidates by B3LYP-D4 in C-PCM water, in PySCF, 4 runs (27 atoms): 439 to 1,414 s each on 8 vCPUs (AMD EPYC, Intel Xeon).", "vibrations by B3LYP-D4 in C-PCM water, in PySCF, 8 runs (27 atoms): 514 to 677 s each on 32 vCPUs (AMD EPYC, Intel Xeon).", "def2-TZVPD single points in PySCF, in four functionals in SMD water, and in ωB97M-V also in C-PCM and a vacuum, 14 runs (2 to 27 atoms): 11 to 1,281 s each on 4 vCPUs (AMD EPYC, Intel Xeon).", "search by a learned potential (OrbMol-v2) plus a model of solvation, 5 runs (12 to 27 atoms): 24 to 1,067 s each on 16 vCPUs (AMD EPYC, Intel Xeon).", "relaxed scan of a bond by B3LYP-D4 in C-PCM water, in PySCF (27 atoms): 704 s on 8 vCPUs (AMD EPYC).", "relaxation of the lowest candidates by B3LYP-D4 in C-PCM water, in PySCF, 8 runs (2 to 15 atoms): 12 to 141 s each on 4 vCPUs (AMD EPYC, Intel Xeon).", "vibrations by B3LYP-D4 in C-PCM water, in PySCF (15 atoms): 145 s on 16 vCPUs (Intel Xeon).", "vibrations by B3LYP-D4 in C-PCM water, in PySCF, 6 runs (2 to 12 atoms): 7 to 212 s each on 4 vCPUs (AMD EPYC, Intel Xeon).", "search by a learned potential (OrbMol-v2) plus a model of solvation, 2 runs (2 to 5 atoms): 11 to 15 s each on 4 vCPUs (AMD EPYC)."]}